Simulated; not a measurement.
{"formula": "LiEu2IrO6", "space_group": "P2_1/c", "property": "plasma frequency and Fermi velocity", "method": {"name": "r²SCAN", "program": "The DFT code and BoltzTraP2 26.3.1", "known_error": "In our tests on 28 metals, its plasma frequencies missed the measured ones by 13% in the median and were mostly too high, most of all in the magnets Fe and FeSn, at 1.7 and 2.6 times the measured."}, "notes": ["BoltzTraP2 interpolated the bands from 650 irreducible k-points. The sums over the Fermi surface are at 300 K, without spin–orbit coupling. The plasma frequency is Drude's, unscreened. All electrons are taken to have one mean free path λ, which isn't calculated. Correlations that make electrons heavier are left out.", "r²SCAN puts europium's filled 4f states too high, so the real crystal may be a semiconductor, with no Fermi surface.", "These are the figures of the magnetic order that is given, and can change much with that order.", "The remaining notes are on the crystal's structure and ground state.", "r²SCAN can make the volume of a compound of divalent Eu 5% too small. It also binds trivalent Eu too weakly, by about 0.6 eV for each Eu atom beyond its usual error, in our test against measurement.", "The magnetic orders were compared without spin–orbit coupling, which is strong on Ir, and can change which is lowest.", "r²SCAN can give a metal moments that are too large, or that the real one lacks, and can choose the wrong order."], "caution": "The crystal's structure or ground state is in some doubt; see the notes after the results.", "structure": {"cell": {"a": 5.421, "b": 5.679, "c": 9.337, "beta": 125}, "sites": [["Li", "2a", 0, 0, 0], ["Eu", "4e", 0.2361, 0.0618, 0.748], ["Ir", "2d", 0.5, 0, 0.5], ["O", "4e", 0.1583, 0.1848, 0.4557], ["O", "4e", 0.2704, 0.7095, 0.4518], ["O", "4e", 0.3463, 0.0263, 0.2557]], "relaxed_in": "r²SCAN", "starting_structure": "a measured one from the Crystallography Open Database"}, "values": {"plasma_frequency_eV": 0.57, "rms_fermi_velocity_1e5_m_per_s": 0.47, "resistivity_times_mean_free_path_1e-16_ohm_m2": 82.5, "lowest_plasma_frequency_eV": 0.39, "highest_plasma_frequency_eV": 0.71, "resistivity_times_mean_free_path_along_best_axis_1e-16_ohm_m2": 59.7, "resistivity_times_mean_free_path_along_worst_axis_1e-16_ohm_m2": 165, "spin_polarisation_of_current_percent": 100}, "ground_state": {"method": "r²SCAN", "program": "dft", "energy_above_hull_meV_per_atom": 0, "magnetic_order": "ferrimagnetic"}, "notes_on_the_results": {"notes": ["The plasma frequency is 0.71 eV at 17° from the normal to the bc plane, 0.56 along b and 0.39 at 17° from c, with a root mean square of 0.57.", "The resistivity times λ is 59.7 × 10⁻¹⁶ Ω m² at 15° from the normal to the bc plane, 73.8 along b and 165 at 15° from c, with a harmonic mean of 82.5.", "The mean plasma frequency is 0.57 eV for the majority spin and 0.00 eV for the minority spin, which add in squares. In these sums the two spins have 0.65 and 0.00 states per eV and atom. With one relaxation time, the current's spin polarisation is 100%, in favour of the majority spin.", "The remaining notes are on the crystal's structure and ground state.", "Its Eu has a moment of about 6 μB, which marks it as trivalent, or nearly so. The real trivalent ion has no moment in its ground state, since its orbital moment, which is left out here, cancels its spin. r²SCAN also puts its one empty majority-spin 4f level at or just above the Fermi level, which closes any real gap or makes it far too narrow.", "r²SCAN puts europium's filled 4f states too high, which often closes a gap, and then makes its magnetic order unreliable. In that functional the crystal's electrons nearly fill whole bands, so the real one may well be a semiconductor."]}, "run_times": {"this_property": ["r²SCAN single point with band energies, 6 runs (20 atoms, 378 k-points, spin-polarised): from 50 s (bands at 95 k-points) to 97 s (bands at 325 k-points) on 16 vCPUs (AMD EPYC), summing to 7.2 min.", "BoltzTraP2, band interpolation and Boltzmann transport, 3 runs (20 atoms, 15 bands): from 5 s (248 irreducible k-points) to 6 s (650 irreducible k-points) on 4 vCPUs (AMD EPYC), summing to 17 s.", "Together these used 1.9 vCPU-hours."]}}